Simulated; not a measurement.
{"formula": "Ti7As2S2", "space_group": "Imm2", "property": "Bader charges", "method": {"name": "r²SCAN, with Bader's analysis of the density", "program": "our DFT code", "known_error": "In our tests on over 100 crystals, our DFT code's and VASP's mean charges of an element differed by 0.01 e in the median, and by about 0.3 e at most, in perchlorates, where our DFT code's match a calculation with all the electrons."}, "notes": ["Sites are numbered by element in the order of the structure's list, and are given only where an element's atoms differ by 0.05 e or more.", "A Bader charge is not an oxidation state: in a salt it's usually smaller, and in an alloy it also counts how the atoms share the space.", "Our own script averages the atoms' charges, and gives any maximum of the density on a bond between two like atoms of a non-metal or metalloid to those atoms.", "Electrons between the atoms, as in an electride, count as an atom's unless the density has a maximum there."], "values": {"mean_charges_e": {"Ti": 1.01, "As": -1.72, "S": -1.81}, "charges_of_unlike_sites_e": {"Ti1": 1.07, "Ti2": 1.11, "Ti3": 0.82, "Ti4": 1.07, "As1": -1.64, "As2": -1.81}, "mean_basin_volumes_Å3": {"Ti": 12.1, "As": 22.6, "S": 19.3}}, "structure": {"cell": {"a": 3.355, "b": 12.972, "c": 7.736}, "sites": [["Ti", "2a", 0, 0, 0], ["Ti", "4d", 0, 0.121, 0.4082], ["Ti", "4d", 0, 0.3198, 0.6261], ["Ti", "4d", 0, 0.3494, 0.2344], ["As", "2a", 0, 0, 0.6687], ["As", "2b", 0, 0.5, 0.7573], ["S", "4d", 0, 0.2404, 0.9261]], "relaxed_in": "r²SCAN", "starting_structure": "a calculated one from the Alexandria database"}, "ground_state": {"method": "r²SCAN", "program": "our DFT code", "energy_above_hull_meV_per_atom": 68, "magnetic_order": "none"}, "run_times": {"this_property": ["Our DFT code, r²SCAN single point with Bader charges (11 atoms, 540 k-points): 2.1 min on 4 vCPUs (Intel Xeon)."]}}